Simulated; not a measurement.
{"formula": "Hf3Ti3CoTe2", "space_group": "P-62m", "property": "relaxed structure and formation energy", "method": {"name": "r²SCAN", "program": "dft", "known_error": "On compounds other than oxides and halides in our tests, it missed measured formation enthalpies by 0.06 eV per atom and volumes by 1.6% on average. Its competing phases and elements may have used any of our builds. Put on one zero, their energies agreed within 0.13 meV per atom in nine of ten, but about one magnetic run in fifty ended in another state."}, "notes": ["A learned potential took the relaxation's first steps, and DFT finished it. No distortion of lower symmetry was looked for, except any that an order of spins or orbitals brings, so the crystal may be unstable against one.", "The values with spin–orbit coupling rest on a further run, with no atom moved. All the others leave it out.", "The hull is built from a list of measured and predicted phases of these elements, in the same method. Most of those were relaxed by a learned potential and then loosely by DFT, which in a few left the potential's cell as it was.", "In our tests the cohesive energies of 22 transition metals missed by 0.4 eV per atom on average, and a compound carries its elements' errors in proportion.", "The states at the Fermi level are averaged over about 0.1 eV.", "Our list of phases has no other structure of this formula, so none was compared.", "This is the lowest state found from five collinear starts."], "structure": {"cell": {"a": 7.529, "c": 3.483}, "sites": [["Hf", "3f", 0.2408, 0, 0], ["Ti", "3g", 0.5973, 0, 0.5], ["Co", "1b", 0, 0, 0.5], ["Te", "2c", "1/3", "2/3", 0]], "relaxed_in": "r²SCAN", "before_relaxation": {"source": "a calculated one from the Open Quantum Materials Database", "space_group": "P-62m", "cell": {"a": 7.545, "c": 3.469}, "sites": [["Hf", "3f", 0.2416, 0, 0], ["Ti", "3g", 0.5985, 0, 0.5], ["Co", "1b", 0, 0, 0.5], ["Te", "2c", "1/3", "2/3", 0]]}}, "values": {"formation_energy_eV_per_atom": -0.432, "energy_above_hull_meV_per_atom": 55, "cohesive_energy_eV_per_atom": 5.14, "band_gap_eV": 0.0, "states_at_fermi_level_per_eV_per_atom": 0.63, "unenhanced_sommerfeld_coefficient_mJ_per_K2_per_mol_of_atoms": 1.48, "density_g_per_cm3": 9.65, "volume_Å3_per_atom": 19.0, "magnetic_order": "none", "formation_energy_with_spin_orbit_eV_per_atom": -0.43, "band_gap_with_spin_orbit_eV": 0.0, "states_at_fermi_level_with_spin_orbit_per_eV_per_atom": 0.64, "dimensions_of_bonding": 3, "is_polar": false, "nearest_neighbours_Å": {"Hf–Co": 2.51, "Ti–Te": 2.88}, "neighbours": {"Hf": "2 Co at 2.51 Å (88° apart), 2 Te at 2.92 Å, 4 Hf (2 at 3.14 and 2 at 3.48 Å) and 6 Ti (4 at 3.16 and 2 at 3.20 Å)", "Ti": "4 Te at 2.88 Å, 1 Co at 3.03 Å, 6 Hf (4 at 3.16 and 2 at 3.20 Å) and 2 Ti at 3.48 Å", "Co": "6 Hf at 2.51 Å and 3 Ti at 3.03 Å", "Te": "6 Ti at 2.88 Å and 3 Hf at 2.92 Å"}, "shortest_distances_of_other_pairs_Å": {"Co–Co": 3.48}, "lowest_mixture_of_other_formulas": [{"formula": "Ti5Te4", "space_group": "I4/m", "share_of_atoms": 0.294, "formation_energy_eV_per_atom": -0.788, "structure_is_from": "the Materials Project"}, {"formula": "HfTi2", "space_group": "P6/mmm", "share_of_atoms": 0.255, "formation_energy_eV_per_atom": -0.017, "structure_is_from": "OQMD"}, {"formula": "Hf3Te2", "space_group": "I4/mmm", "share_of_atoms": 0.229, "formation_energy_eV_per_atom": -0.698, "structure_is_from": "the Materials Project"}, {"formula": "HfCo", "space_group": "Pm-3m", "share_of_atoms": 0.222, "formation_energy_eV_per_atom": -0.412, "structure_is_from": "the Materials Project"}], "energy_above_that_mixture_meV_per_atom": 55}, "notes_on_the_results": {"notes": ["Through its 4 Te, Ti shares edges with 6 Ti, and corners with 8 Ti (Ti–Te–Ti 133°). That count leaves out Hf and Co.", "The formation energy is relative to hcp Hf, ω-Ti (lower in r²SCAN than its usual form), ferromagnetic fcc Co (lower in r²SCAN than its usual form) and trigonal Te."]}, "run_times": {"relaxation_and_ground_state": ["The learned potential PET-OMat, first guess at the structure, which DFT may not use (9 atoms): 8 s on 4 vCPUs (Intel Xeon).", "r²SCAN single point, 14 runs: from 15 s (9 atoms, 250 k-points, light settings) to 2.8 min (18 atoms, 5×5×5 k-mesh, spin-polarised, light settings) on 4 vCPUs (Intel Xeon), summing to 20 min.", "r²SCAN single point, 5 runs (18 atoms, spin-polarised, light settings): from 61 s (5×5×5 k-mesh) to 4.3 min (180 k-points) on 16 vCPUs, summing to 11 min.", "r²SCAN relaxation (9 atoms, 275 k-points, 5 steps): 43 s on 4 vCPUs (Intel Xeon).", "r²SCAN single point with band energies (9 atoms, 297 k-points, bands at 140 k-points): 31 s on 16 vCPUs (Intel Xeon).", "r²SCAN single point with density of states (9 atoms, 144 k-points, 1,152-point k-mesh for the density of states): 34 s on 4 vCPUs (Intel Xeon).", "r²SCAN+SOC single point with density of states (9 atoms, 144 k-points, 1,152-point k-mesh for the density of states): 42 s on 16 vCPUs (Intel Xeon).", "Together these used 4.7 vCPU-hours."]}}